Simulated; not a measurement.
{"formula": "Zr0.5Th0.5Ge2", "space_group": "Cmcm", "property": "random alloy", "of": {"alloy": "Zr1-xThxGe2", "x": 0.5}, "method": {"name": "r²SCAN on a special quasirandom cell of 60 atoms, at 0 K and without the entropy of mixing", "program": "The DFT code, and icet 4.0 for the arrangement", "known_error": "We have no test on such alloys, and in our tests on eight alloys of two metals, the mixing energy missed the measured or fitted one by 17 meV per atom on average, and by 48 in Cu–Au."}, "notes": ["Neither end member was found to have moments, and the cell was calculated without spin.", "The distances are means over each shared site's 10 nearest atoms.", "The formation energy is relative to fcc Th, ω-Zr (lower in r²SCAN than its usual form) and diamond Ge.", "Thorium has no stable isotope, so this crystal is radioactive."], "values": {"mixing_energy_meV_per_atom": 61.6, "interaction_parameter_eV_per_shared_site": 0.739, "formation_energy_eV_per_atom": -0.576, "density_g_per_cm3": 8.08, "volume_Å3_per_atom": 21.03, "volume_above_vegards_law_percent": 1.1, "mean_nearest_neighbour_distances_Å": {"Zr–Ge": 2.99, "Th–Ge": 3.09}}, "structure": {"cell": {"a": 4.013, "b": 16.098, "c": 3.907}, "sites": [[{"Zr": 0.5, "Th": 0.5}, "4c", 0, 0.1077, 0.25], ["Ge", "4c", 0, 0.4472, 0.25], ["Ge", "4c", 0, 0.7493, 0.25]], "relaxed_in": "r²SCAN", "starting_structure": "one between the relaxed ZrGe2 and ThGe2, both begun in the structure of ZrGe2, which is a measured one from the Crystallography Open Database"}, "ground_state": {"method": "r²SCAN", "program": "dft", "energy_above_hull_meV_per_atom": 73}, "notes_on_the_results": {"notes": ["By a learned potential, ThGe2 would distort in this structure and gain 9 meV per atom. Its energy and volume leave that out, while the alloy's cell was free to distort, so the mixing energy may be too low, and the departure from Vegard's law may be the distortion's.", "Among measured and predicted phases the hull is of ThGe2 (Cmmm) and ZrGe2 (Cmcm), and lies 11 meV per atom below the end members in this structure, from which the mixing energy is taken.", "The mixing energy takes the end members on the cell's own k-points, and would be 61.7 meV per atom with them on their usual meshes. In our tests on small cells of metals, the k-points left errors of up to 4 meV per atom in the mixing energy.", "The structure is the supercell's average, in ZrGe2's symmetry, and the atoms lie up to 0.25 Å from its sites. A learned potential took the relaxation's first steps, and DFT finished it."]}, "run_times": {"this_property": ["r²SCAN single point, 5 runs (6 atoms): from 6 s (270 k-points, light settings) to 12 s (800 k-points) on 4 vCPUs (AMD EPYC), summing to 43 s.", "r²SCAN relaxation (6 atoms, 360 k-points, 6 steps): 14 s on 4 vCPUs (AMD EPYC).", "r²SCAN single point with band energies, 2 runs (6 atoms, 432 k-points): 8 s (bands at 302 k-points) and 11 s (bands at 1,074 k-points) on 16 vCPUs (AMD EPYC).", "r²SCAN single point with band energies, 2 runs (6 atoms, 432 k-points): 6 s (bands at 24 k-points) and 6 s (bands at 18 k-points) on 4 vCPUs (AMD EPYC).", "The learned potential PET-MAD, first guess at the structure, which DFT may not use (6 atoms): 13 s on 4 vCPUs (AMD EPYC).", "r²SCAN single point, 7 runs (6 atoms): from 8 s (64 k-points, spin-polarised) to 20 s (800 k-points) on 4 vCPUs (AMD EPYC), summing to 96 s.", "r²SCAN single point (60 atoms, 80 k-points): 3.9 min on 16 vCPUs (AMD EPYC).", "r²SCAN relaxation, 2 runs (6 atoms, 5 steps): 10 s (100 k-points) and 17 s (270 k-points) on 4 vCPUs (AMD EPYC).", "r²SCAN relaxation (60 atoms, 36 k-points, 5 steps): 4.1 min on 16 vCPUs (AMD EPYC).", "r²SCAN single point with band energies (6 atoms, 320 k-points, bands at 274 k-points): 8 s on 16 vCPUs (AMD EPYC).", "The learned potential PET-MAD, relaxations of the shaken end members, with the choice of their supercell, 2 runs: 84 s (60 atoms) and 1.7 min (90 atoms) on 4 vCPUs (AMD EPYC).", "HSE06 single point with band energies, 2 runs (6 atoms, bands at 12 k-points): 22 s (100 k-points) and 23 s (189 k-points) on 16 vCPUs (AMD EPYC).", "icet and the learned potential PET-MAD, search for a special quasirandom structure, and its relaxation to start DFT from (60 atoms): 59 s on 4 vCPUs (AMD EPYC).", "Together these used 2.9 vCPU-hours.", "Its runs, timed or not, include those on its pure end members."]}}